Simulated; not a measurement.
{"formula": "CuCoF7", "space_group": "Imma", "property": "altermagnetism and spin splitting", "method": {"name": "r²SCAN+U (U = 2.3 eV on Co)", "program": "dft", "known_error": "Its classing of a given order agreed with a second analysis for all 137 antiferromagnets in our tests, and r²SCAN overstated the largest splitting by 40% in the one metal that we set against photoemission (Yang et al., arXiv:2405.12575)."}, "notes": ["These values belong to the calculated collinear order, which may well not be the real one, and another order would have others.", "The remaining notes are on the crystal's structure and ground state.", "r²SCAN+U can choose the wrong magnetic order, or give one to a crystal that really has none."], "caution": "The crystal's structure or ground state is in some doubt; see the notes after the results.", "values": {"is_altermagnet": true, "largest_spin_moment_within_a_sphere_μB": 2.29, "wave_type": "d", "mean_splitting_in_the_top_1_eV_of_filled_states_eV": 0.033, "mean_splitting_in_the_bottom_1_eV_of_empty_states_eV": 0.061, "largest_splitting_in_those_filled_states_eV": 0.243, "is_clearly_below_other_sorts_of_order": null, "best_other_order_less_best_altermagnet_meV_per_magnetic_atom": 1.6}, "structure": {"cell": {"a": 7.092, "b": 10.502, "c": 6.212}, "sites": [["Cu", "4c", 0.25, 0.25, 0.25], ["Co", "4a", 0, 0, 0], ["F", "4e", 0, 0.25, 0.3501], ["F", "8h", 0, 0.0356, 0.7363], ["F", "16j", 0.1943, 0.1245, 0.0434]], "relaxed_in": "r²SCAN+U (U = 2.3 eV on Co)", "starting_structure": "a guess, made by putting other elements into another crystal's structure, and relaxing or resizing it with learned potentials"}, "ground_state": {"method": "r²SCAN+U", "program": "dft", "energy_above_hull_meV_per_atom": 21, "magnetic_order": "antiferromagnetic"}, "notes_on_the_results": {"notes": ["In the calculated order, spins are opposed in half of the Co–Cu pairs at 3.53 Å and in all of the Cu–Cu pairs at 3.55 Å. The real crystal's pattern can be another.", "It is an altermagnet, of d-wave type. No translation or inversion takes one spin's atoms to the other's, but a twofold rotation does. So the two spins' bands are split, with a sign that changes across two surfaces through Γ. Of the orders that were searched, the best that isn't an altermagnet lies 1.6 meV per Cu or Co atom higher. An order that alternates from cell to cell is no altermagnet. For each of the 5 distinct ways to double the cell, the one that is most like this order was also run, with no atom moved from this order's own relaxed structure. The lowest of those, which alternates across the (011) planes, lies 4.4 meV per Cu or Co atom higher. The energy that is given for the best other order counts the lowest of the doubled cells too.", "The splittings leave out spin–orbit coupling, and are between each band and the same band of the other spin at its k-point. A mean splitting is over a mesh of 1,009 k-points that is skewed to keep off the planes where symmetry allows no splitting. The largest splitting found in the top 1 eV of the filled states is 0.24 eV, between −0.24 and 0.00 eV from the valence top, at the zone-boundary point k = (0.5, 0, 0.5). Bands are paired in order of energy, which understates a splitting where they cross. Here k is in the reciprocal axes of the conventional cell.", "The remaining notes are on the crystal's structure and ground state.", "In its magnetic order, a distortion strains the crystal by up to 0.7% and shifts atoms by up to 0.02 Å, which is averaged out in the structure that is given.", "The crystal has moments on Cu, which has no U, and in our tests on such compounds the gap in r²SCAN+U was typically a third of HSE06's."]}, "run_times": {"this_property": ["r²SCAN+U single point with band energies, 2 runs (18 atoms, 192 k-points, bands at 252 k-points, spin-polarised): 95 to 97 s each on 16 vCPUs (AMD EPYC).", "r²SCAN+U single point, 6 runs (spin-polarised): from 20 s (18 atoms, 128 k-points) to 60 s (36 atoms, 64 k-points) on 16 vCPUs (AMD EPYC), summing to 4.5 min.", "Together these used 2.1 vCPU-hours."]}}